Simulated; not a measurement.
{"formula": "Au2S", "space_group": "Pn-3m", "property": "orbital make-up of the electronic states", "method": {"name": "r²SCAN, with Löwdin's projections of the states", "program": "our DFT code", "known_error": "In our tests on 61 crystals, our DFT code and VASP agreed within 0.05 eV on a centre and 1 point on a share nine times in ten, but another choice of orbitals often changes a share by 10 to 60% of itself, and typically moves a centre by 0.1 eV, or by 0.3 for an early metal's d and 0.7 for a metal's p."}, "notes": ["Our DFT code projects the states on free atoms' orbitals, made orthogonal by Löwdin's method, and our own script averages over energy, so counts and shares are approximate.", "A shell's centre is the mean energy of the middle 80% of its filled states, over all its element's atoms, and its marks are the means around their 10% and 90% points. Its count includes its share of the bonds, so a formally empty shell has one too.", "Energies are from the valence-band top, and states are counted down to −12 eV, or −17 for S 3p. A shell may have gaps between its marks, so its centre is a mean and needn't be a level. Weight in a distant band can pull a mark far out, and the centre too.", "The shares of the highest filled and the lowest empty state are means over any states that are degenerate with them. Those within 0.3 eV can differ, since a flatter band nearby can outweigh that state.", "These states are calculated without spin–orbit coupling, which would split Au 5d.", "The remaining notes are on the crystal's structure and ground state.", "The gap in r²SCAN is typically 20 to 30% too narrow, by our tests.", "With spin–orbit coupling a gap in r²SCAN is usually too narrow, so it needn't be nearer the real one than the gap without."], "caution": "Some of these results are doubtful; see the notes after them.", "structure": {"origin_choice": 2, "cell": {"a": 5.279}, "sites": [["Au", "4b", 0, 0, 0], ["S", "2a", 0.25, 0.25, 0.25]], "relaxed_in": "r²SCAN", "starting_structure": "a measured one from the Crystallography Open Database"}, "values": {"filled_shells": {"Au 5d": {"electrons_per_atom": 9.6, "centre_eV": -2.55, "lower_mark_eV": -4.7, "upper_mark_eV": -1.2}, "S 3p": {"electrons_per_atom": 4.6, "centre_eV": -4.05, "lower_mark_eV": -6.7, "upper_mark_eV": -0.7}}, "shares_within_0.3_eV_of_the_valence_band_top_percent": {"Au 5d": 47, "S 3p": 19, "the rest": 34}, "shares_within_0.3_eV_of_the_conduction_band_bottom_percent": {"Au 5d": 11, "S 3p": 5, "the rest": 84}, "shares_of_the_highest_filled_state_percent": {"Au 5d": 47, "S 3p": 15, "the rest": 37}, "shares_of_the_lowest_empty_state_percent": {"the rest": 100}}, "ground_state": {"method": "r²SCAN", "program": "our DFT code", "energy_above_hull_meV_per_atom": 0, "magnetic_order": "none"}, "notes_on_the_results": {"notes": ["The rest of the states lies in shells that aren't named, such as most elements' outer s, or in no orbital, as between the atoms. At the conduction-band bottom it is so large that the named shells are a poor description. Most metals' empty p shells aren't projected on, so their neighbours' counts and shares take in part of that weight.", "The remaining notes are on the crystal's structure and ground state.", "Its volume ends 16% larger than in the measured structure from which it began, which is beyond the usual error."]}, "run_times": {"this_property": ["Our DFT code, r²SCAN single point with density of states (6 atoms, 5×5×5 k-mesh, 11×11×11 k-mesh for the density of states): 9 s on 4 vCPUs (Intel Xeon)."]}}